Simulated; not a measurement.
{"fragment": "RuCl4", "formula": "RuCl4", "face": "RuAl(110)", "about": "Part of a network of reactions for the thermal atomic layer deposition of RuAl on itself. The slab was cut from the crystal at rev-vdW-DF2's lattice (a = 2.993 Å), and is 6.3 Å thick, with its lowest 50% of atoms held and Al and Ru outermost. In rev-vdW-DF2 its surface energy is 42% above that of the lowest face that was tried, (100), at chemical potentials midway between those of the film's equilibria with its two neighbouring solids. In rev-vdW-DF2's tests of this slab with Cl, CO and an adatom, a finer k-mesh than the energies' moved an energy of adsorption by up to 0.007 eV (0.4%), a wider cell (where the site was the same) by 0.01 eV (0.6%), and more held layers by 0.05 eV (2.7%), where the percentages are of those energies' mean size. The clean slab has no moment in rev-vdW-DF2, but r²SCAN+rVV10 has a magnetic state that is 1 meV an atom lower, which isn't used.", "method": "Plane-wave PAW DFT. rev-vdW-DF2 made the structures and vibrations, from starts that learned potentials proposed, and r²SCAN+rVV10, optB88-vdW and RPBE are single points on those structures. optB88-vdW is close kin to rev-vdW-DF2, so their agreement shows little, and RPBE has no dispersion, so it binds large fragments too weakly. A star marks what is adsorbed. Each fragment is alone in its cell on a clean face, where a film that grows is crowded and rough. Energies are electronic, with no zero-point energy unless they say so. The slab is Al32Ru32, with its lowest 32 atoms held, in a cell of 1.01 nm² by 22.5 Å, with a dipole correction. Its k-mesh is 2×2 shifted for structures and 3×3 for energies, which are extrapolated from a Gaussian smearing of 0.2 eV. Each energy had a search for lower electronic states. rev-vdW-DF2's also tested for a magnet, and the other methods have spin only where it found one. Free molecules and solids were relaxed in rev-vdW-DF2 too, in cells and meshes of their own, and each method has one cutoff for them and the slab. Atoms count as bonded within 1.22 times the sum of their covalent radii plus 0.1 Å, and hollows of different stacking aren't told apart. Wavenumbers are with the slab held still, so by the reduced mass the stretch of a bond to one of its atoms is too low, by up to about half where that atom is much the lighter.", "search": "The learned potential PET-MAD relaxed 112 starts, which were made by bringing the free molecule down onto the face, and as that could put its centre on the slab, 72 more that were docked. It then tried 96 changes to the lowest. Another learned potential relaxed 144 more starts. DFT relaxed 5 of the proposed structures.", "known_errors": ["Against 9 binding energies of H, O and small molecules on Ru, Rh and Ir, derived from measurements, the mean absolute error was 0.33 eV (29% of the mean size) in rev-vdW-DF2, 0.49 (43%) in r²SCAN+rVV10, 0.33 (29%) in optB88-vdW and 0.29 (25%) in RPBE. In rev-vdW-DF2, all of them were too strong. RPBE's error is mostly that of NH₃ and two alkanes, which it binds too weakly or not at all. In rev-vdW-DF2, 7 differences between them of over 0.2 eV (0.61 on average) were 25% off, and 100% had the right sign. So rev-vdW-DF2 missed our pass mark (0.2 eV and 25%, with differences under 50% off and 85% right in sign). Trends between faces are barely tested. No measured case had a halogen, a precursor or a large ligand, or was on Mo or a compound.", "In all 26 whole reactions that were checked against tabulated enthalpies (of metal halides, carbonyls and RuO₄), all four methods put the way from the gaseous precursor to the film too far uphill, by a mean 1.6 to 1.9 eV a molecule (47% to 57% of the mean size). Their spread doesn't show this error, and how it's shared among the steps is unknown.", "A random 75 early fragments were searched again, about three times as hard and from another seed. In rev-vdW-DF2 that found a state over 0.1 eV lower (3% of a mean formation energy) in 6 of them, by at most 0.8 eV. The larger ones among them had had about 50 to 65 starts on PET-MAD, where later ones have 112."], "first_starts_that_became_something_else_on_PET-MAD": {"RuCl3* + Cl*": 9, "RuCl2* + 2 Cl*": 3}, "adsorption_energy_eV": {"reaction": "RuCl4(g) → RuCl4*", "rev-vdW-DF2": -5.91, "r²SCAN+rVV10": -6.32, "optB88-vdW": -5.86, "RPBE": -4.04, "range": "2.28 eV, 41% of their mean size (0.46 eV without RPBE)", "signs": "agree"}, "formation_energy_eV": {"reaction": "Ru(solid) + 4 HCl(g) → RuCl4* + 2 H2(g)", "rev-vdW-DF2": -3.99, "r²SCAN+rVV10": -4.46, "optB88-vdW": -4.22, "RPBE": -2.32, "range": "2.14 eV, 57% of their mean size (0.47 eV without RPBE)", "signs": "agree"}, "desorption": {"about": "Whole, by detailed balance with an ideal gas, assuming that every collision sticks with no barrier, on 15 sites a nm². It may react sooner. The adsorbate's atoms vibrate harmonically on a rigid slab, with imaginary modes and those under 50 cm⁻¹ raised to that, which understates the entropy of what is loosely bound.", "°C": [200, 300, 400], "rev-vdW-DF2_zero_point_change_on_adsorbing_eV": 0.05, "free_energy_of_adsorption_at_10_Pa_eV": {"rev-vdW-DF2": [-4.44, -4.15, -3.86], "r²SCAN+rVV10": [-4.85, -4.56, -4.27], "optB88-vdW": [-4.39, -4.1, -3.81], "RPBE": [-2.58, -2.29, -2.0]}, "log10_rate_constant_per_s": {"rev-vdW-DF2": [-43.6, -32.8, -25.3], "r²SCAN+rVV10": [-48.0, -36.4, -28.3], "optB88-vdW": [-43.0, -32.4, -24.9], "RPBE": [-23.7, -16.4, -11.3], "range": [24.3, 20.0, 17.0], "range_without_RPBE": [5.0, 4.0, 3.4]}}, "in_rev-vdW-DF2": {"bonded": "Ru to 1 Al; Cl to 1 Ru (×4)", "bonds_to_the_slab_Å": {"Ru1–Al(s)": [2.32], "Cl2–Ru(s)": [2.38], "Cl3–Ru(s)": [2.38], "Cl4–Ru(s)": [2.38], "Cl5–Ru(s)": [2.38]}, "own_bonds_Å": {"Ru1–Cl2": 2.37, "Ru1–Cl3": 2.37, "Ru1–Cl4": 2.37, "Ru1–Cl5": 2.37}, "bader_charge_e": -1.5, "bader_charges_e": {"Ru1": 0.23, "Cl2": -0.43, "Cl3": -0.43, "Cl4": -0.43, "Cl5": -0.43}, "work_function_eV": {"clean": 4.91, "with_it": 5.31}, "d_band_centre_of_the_bonded_atoms_when_clean_eV": -0.83, "largest_move_of_a_slab_atom_Å": 0.32, "wavenumbers_cm-1": "39 50 58 133 144 158 187 222 227 229 238 253 291 292 301", "poses_and_their_eV_above_it_on_the_structures_mesh": [["Ru to 1 Al; Cl to 1 Ru (×4)", 0.0], ["Ru to 2 Al and 2 Ru; Cl to 2 Ru (×2); Cl to 1 Al and 1 Ru (×2)", 0.36], ["Ru to 2 Al and 2 Ru; Cl to 1 Ru (×2); Cl to 1 Al and 1 Ru (×2)", 0.39], ["Ru to 2 Al and 2 Ru; Cl to 1 Al and 1 Ru (×2); Cl to 1 Ru (×2)", 0.39]], "structure_Å": "Ru1 0.00 0.00 1.99; Cl2 -0.41 2.28 2.49; Cl3 -2.28 -0.37 2.49; Cl4 0.41 -2.28 2.49; Cl5 2.29 0.37 2.49; Al(s) 0.00 0.00 -0.32; Ru(s) -0.79 2.44 0.15; Ru(s) -2.56 -0.07 0.15; Ru(s) 0.80 -2.45 0.15; Ru(s) 2.57 0.06 0.15"}, "doubts": ["Some of these results are doubtful; see the notes after them."], "notes_on_the_results": {"doubts": ["Each method takes the free molecule at its own lowest spin, with 0 unpaired electrons in rev-vdW-DF2, but 4 in r²SCAN+rVV10. On the surface they all began from rev-vdW-DF2's spin, so one that favours another may bind it too weakly, by up to several tenths of an eV."]}, "run_times": ["a search for a fragment's poses with the learned potential PET-MAD (69 atoms): 853 s on 16 vCPUs (Intel Xeon).", "relaxations with a learned potential, and not DFT (69 atoms): 24 s on one shared H100.", "rev-vdW-DF2 relaxation of a slab, 6 runs (64 to 69 atoms): 22 to 179 s each on 16 vCPUs (AMD EPYC, Intel Xeon).", "rev-vdW-DF2 single point on a slab, with a search for lower electronic states, 3 runs (64 to 69 atoms): 40 to 566 s each on 16 vCPUs (Intel Xeon).", "r²SCAN+rVV10 single point on a slab, with a search for lower electronic states, 2 runs (64 to 69 atoms): 60 to 99 s each on 16 vCPUs (AMD EPYC, Intel Xeon).", "optB88-vdW single point on a slab, with a search for lower electronic states, 2 runs (64 to 69 atoms): 53 to 61 s each on 16 vCPUs (Intel Xeon).", "RPBE single point on a slab, with a search for lower electronic states, 2 runs (64 to 69 atoms): 22 to 77 s each on 16 vCPUs (Intel Xeon).", "rev-vdW-DF2 force constants of an adsorbate by finite differences in the DFT code (69 atoms): 296 s on 16 vCPUs (AMD EPYC)."]}